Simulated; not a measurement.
{"title": "Sb dissolved in ε-TaN", "series": ["Guests in ε-TaN, between the sites", "Guests in ε-TaN, on the N site", "Guests in ε-TaN, on the Ta site", "Sb in conducting nitrides, between the sites", "Sb in conducting nitrides, on a metal's site", "Sb in conducting nitrides, on a non-metal's site"], "method": "Plane-wave PAW DFT in our DFT code, in a neutral periodic cell of the ideal crystal, of fixed size, at 0 K, with no zero-point energy or spin–orbit coupling. The learned potentials PET-MAD-S 1.6 and PET-OMat-S 1.0 proposed starting structures, and give none of the values. r²SCAN relaxed them with quicker settings: a 2×2×2 k-mesh, a smearing of 0.2 eV, coarser grids, larger cores for a host's late metals, and plane waves that fade out around 390 eV. r²SCAN's energies are single points at those structures, on a 5×4×4 mesh (interpolated from a coarser one) with that cutoff at 510 eV and a search for lower electronic and magnetic states, and are extrapolated from a smearing of 0.1 eV to none. PBEsol, RPBE and optB86b-vdW gave single points on the coarse mesh, with spin only where r²SCAN has moments and with those structures stretched to each one's own lattice, and take r²SCAN's correction for the mesh. Tantalum has 13 valence electrons.", "definitions": "A solution energy is that of putting one guest atom in the crystal, and is positive where that costs energy. The guest comes from rhombohedral Sb. A removed host atom goes to a reservoir at either of two limits. Each is where the host meets that pure element (body-centred cubic Ta; N₂ gas) or, if that comes first, where the other element's vacancies cost nothing. Each method has its own limits, which are named as in r²SCAN. These are outer bounds, which ignore antisites, the host's other compounds and any that the guest would form. A relaxation volume is by how much the defect would swell the crystal at a fixed shape (which the bulk modulus also assumes), from the cell's pressure. The strain energy is roughly what that swelling would take off the solution energy, and hasn't been taken off. A route's highest saddle includes the making of any vacancy, and so is its activation energy in equilibrium, along its easiest direction. Routes and sites that aren't listed aren't compared, and may be lower.", "known_errors": "These solution energies haven't been checked against measurements. Interstitials' barriers in compounds haven't been checked against measurements. In compounds, activation energies were on average 51% off the measured ones, and 9 of 10 were too high. That misses our mark for the values. In tests, a final mesh 1.6 times as dense moved 9 solution energies by 0.03 eV on average (0.9% of their size, and 0.06 eV at most). Cells of twice the size moved 15 solution energies by 0.05 eV on average (1.4% of their size, and 0.19 eV at most). VASP in our DFT code's place moved 9 solution energies by 0.01 eV on average (0.3% of their size, and 0.03 eV at most).", "doubts": ["Some of these results are doubtful; see the notes after them."], "host": {"name": "ε-TaN", "structure": "the hexagonal ε phase", "space_group": "P-62m (189)", "r²SCAN lattice constants, Å": [5.201, 5.201, 2.909], "r²SCAN bulk modulus, GPa": 324, "supercell": "270 sites, at least 14.55 Å from their images", "formation energy, eV per atom": {"r²SCAN": -1.35, "PBEsol": -1.34, "RPBE": -0.98, "optB86b-vdW": -1.34}, "r²SCAN mean Bader charges, e": {"Ta": 1.72, "N": -1.72}, "r²SCAN chemical potentials, in eV from the pure elements'": {"Ta-rich": {"Ta": 0.0, "N": -2.7}, "N-rich": {"Ta": -2.7, "N": 0.0}}}, "sites": {"on the Ta site": {"solution energy, eV": {"against pure Ta": {"r²SCAN": 4.75, "PBEsol": 4.25, "RPBE": 4.29, "optB86b-vdW": 4.35}, "Ta-rich": {"r²SCAN": 4.75, "PBEsol": 4.25, "RPBE": 4.29, "optB86b-vdW": 4.35}, "N-rich": {"r²SCAN": 2.05, "PBEsol": 1.57, "RPBE": 2.32, "optB86b-vdW": 1.67}}, "agreement": "r²SCAN, PBEsol, RPBE and optB86b-vdW put its value against pure Ta from 4.25 to 4.75 eV, a spread of 11% of r²SCAN's value.", "in r²SCAN": {"guest's nearest atoms' distances, Å": {"N": [2.2, 2.2, 2.21]}, "guest's Bader charge, e": 0.74, "guest's Bader volume, Å³": 17.9, "guest's moment, μB": 0.0, "relaxation volume, Å³": 4.3, "those distances in the perfect crystal, Å": {"N": [2.04, 2.04, 2.04]}, "guest's distance from the site, Å": 0.0, "largest move of a host atom, Å": 0.17, "strain energy of the fixed cell, eV": 0.01, "atoms around the guest (x y z from it, Å)": "N -1.10 -1.91 0.00; N -1.10 1.91 0.00; N 2.21 0.00 0.00; Ta 0.00 0.00 2.92; Ta 0.00 0.00 -2.92; N -3.16 0.00 0.00; N 1.58 -2.73 0.00; N 1.58 2.73 0.00; Ta -2.63 -1.52 1.46; Ta -2.63 1.52 1.46; Ta -2.63 -1.52 -1.46; Ta -2.63 1.52 -1.46; Ta 2.64 -1.51 1.46; Ta 2.64 1.51 1.46; Ta 2.64 -1.51 -1.46; Ta 0.00 -3.04 1.46; Ta 2.64 1.51 -1.46; Ta 0.00 3.04 1.46; Ta 0.00 -3.04 -1.46; Ta 0.00 3.04 -1.46", "each Wyckoff site's energy over the lowest, with the quicker settings, eV": [["1a", 0.0], ["2d", 2.21]]}}, "on the N site": {"solution energy, eV": {"against pure N": {"r²SCAN": 11.36, "PBEsol": 10.93, "RPBE": 10.13, "optB86b-vdW": 10.91}, "Ta-rich": {"r²SCAN": 8.66, "PBEsol": 8.24, "RPBE": 8.16, "optB86b-vdW": 8.23}, "N-rich": {"r²SCAN": 11.36, "PBEsol": 10.93, "RPBE": 10.13, "optB86b-vdW": 10.91}}, "agreement": "r²SCAN, PBEsol, RPBE and optB86b-vdW put its value against pure N from 10.13 to 11.36 eV, a spread of 11% of r²SCAN's value.", "in r²SCAN": {"guest's nearest atoms' distances, Å": {"Ta": [2.43, 2.53, 2.53, 2.63, 2.63, 3.06], "N": [2.84, 2.84, 2.88, 3.16]}, "guest's Bader charge, e": -0.79, "guest's Bader volume, Å³": 20.3, "guest's moment, μB": 0.0, "relaxation volume, Å³": 22.1, "those distances in the perfect crystal, Å": {"Ta": [2.04, 2.16, 2.16, 2.16, 2.16]}, "guest's distance from the site, Å": 0.62, "largest move of a host atom, Å": 1.0, "strain energy of the fixed cell, eV": 0.16, "atoms around the guest (x y z from it, Å)": "Ta 1.17 -2.03 0.64; Ta 0.85 1.94 -1.37; Ta -2.11 0.23 -1.37; Ta -2.00 0.22 1.69; Ta 0.81 1.84 1.69; N 2.38 1.53 0.19; N -2.52 -1.29 0.19; N -0.33 0.57 -2.80; Ta 0.69 -1.20 -2.72; N -0.29 0.50 3.11; N 2.99 -1.24 0.18; N -0.43 -3.21 0.18; N 0.19 3.28 0.19; N -2.94 1.48 0.19"}}, "added, as an interstitial": {"solution energy, eV": {"r²SCAN": 11.29, "PBEsol": 10.84, "RPBE": 10.58, "optB86b-vdW": 10.73}, "agreement": "r²SCAN, PBEsol, RPBE and optB86b-vdW put it from 10.58 to 11.29 eV, a spread of 6% of r²SCAN's value.", "in r²SCAN": {"form": "The guest is on a site of N, 0.68 Å from its centre. Empty or shared site: Ta (1.4 Å from the guest). An atom of Ta (2.4 Å from the guest) lies off the sites, 2.04 Å from an atom of N. An atom of N (2.9 Å from the guest) lies off the sites, 2.01 Å from an atom of Ta.", "guest's nearest atoms' distances, Å": {"Ta": [2.43, 2.54, 2.54, 2.7, 2.7, 2.98], "N": [2.85, 2.85, 2.85, 2.87]}, "guest's Bader charge, e": -0.77, "guest's Bader volume, Å³": 20.4, "guest's moment, μB": 0.0, "relaxation volume, Å³": 27.9, "atoms around the guest (x y z from it, Å)": "Ta 1.16 2.01 0.70; Ta -2.14 -0.29 -1.32; Ta 0.82 -2.00 -1.32; Ta -2.06 -0.22 1.72; Ta 0.83 -1.90 1.72; N -0.36 -0.62 -2.75; N 2.37 -1.57 0.22; N -2.55 1.27 0.22; N -1.19 -2.05 1.62; Ta 0.66 1.15 -2.67; N 2.97 1.20 0.24; N -0.45 3.18 0.23; N -0.27 -0.46 3.23; N 0.22 -3.39 0.16; N -3.05 -1.50 0.16", "strain energy of the fixed cell, eV": 0.26}}}, "compared": {"Ta-rich": {"lowest of these sites": {"r²SCAN": "Ta site", "PBEsol": "Ta site", "RPBE": "Ta site", "optB86b-vdW": "Ta site"}, "each route's highest saddle over the guest on its lowest site, eV": {"as an interstitial": {"r²SCAN": 10.65, "PBEsol": 10.45, "RPBE": 10.03, "optB86b-vdW": 10.17}, "by Ta vacancies": {"r²SCAN": 7.47, "PBEsol": 7.55, "RPBE": 6.61, "optB86b-vdW": 7.36}}, "lowest of these routes": {"r²SCAN": "by Ta vacancies", "PBEsol": "by Ta vacancies", "RPBE": "by Ta vacancies", "optB86b-vdW": "by Ta vacancies"}}, "N-rich": {"lowest of these sites": {"r²SCAN": "Ta site", "PBEsol": "Ta site", "RPBE": "Ta site", "optB86b-vdW": "Ta site"}, "each route's highest saddle over the guest on its lowest site, eV": {"as an interstitial": {"r²SCAN": 13.35, "PBEsol": 13.14, "RPBE": 11.99, "optB86b-vdW": 12.85}, "by Ta vacancies": {"r²SCAN": 4.77, "PBEsol": 4.86, "RPBE": 4.65, "optB86b-vdW": 4.68}}, "lowest of these routes": {"r²SCAN": "by Ta vacancies", "PBEsol": "by Ta vacancies", "RPBE": "by Ta vacancies", "optB86b-vdW": "by Ta vacancies"}}}, "notes_on_the_results": {"doubts": ["The route as an interstitial has doubts, which its own record lists.", "The route by Ta vacancies has doubts, which its own record lists."]}, "run_times": ["r²SCAN relaxation of the perfect supercell, in our DFT code (270 atoms): 568 s on 16 vCPUs (AMD EPYC).", "r²SCAN single points at the full cutoff, on the fine mesh with a search for lower electronic states, and on the coarse mesh, in our DFT code (270 atoms): 63 s on one H200.", "single points in PBEsol, RPBE, optB86b-vdW, in our DFT code (270 atoms): 1,193 s on 8 vCPUs (AMD EPYC).", "relaxations of a reference crystal or molecule in each functional, in our DFT code, 8 runs (1 to 6 atoms): 5 to 84 s each on 8 vCPUs (AMD EPYC, Intel Xeon).", "a search for single sites' forms with the learned potential PET-OMat-S 1.0, which only proposes structures, 2 runs (270 atoms): 290 to 523 s each on 4 vCPUs (AMD EPYC).", "r²SCAN relaxations of one site, in our DFT code, 2 runs (270 atoms): 760 to 1,276 s each on 8 vCPUs (Intel Xeon 6975P-C).", "r²SCAN single points at the full cutoff, on the fine mesh with a search for lower electronic states, and on the coarse mesh, in our DFT code, 8 runs (270 to 271 atoms): 78 to 175 s each on one H100.", "single points in PBEsol, RPBE, optB86b-vdW, in our DFT code, 3 runs (270 to 271 atoms): 21 to 137 s each on one H100.", "a search for forms and paths with the learned potential PET-OMat-S 1.0, which only proposes structures, 2 runs (271 atoms): 6,212 to 6,270 s each on 8 vCPUs (AMD EPYC).", "a stretch of the search for the lowest path, which is many r²SCAN relaxations and elastic bands, in our DFT code, 5 runs (271 atoms): 188 to 2,920 s each on one H100.", "a search for forms and paths with the learned potential PET-MAD-S 1.6, which only proposes structures (271 atoms): 16,629 s on 16 vCPUs (AMD EPYC)."]}